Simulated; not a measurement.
{"formula": "C10H9ClN4S", "space_group": "P-1", "property": "effective masses", "method": {"name": "r²SCAN+rVV10 without spin–orbit coupling or phonons, as the bare bands' conductivity masses, averaged over each edge's carriers at 300 K", "program": "The DFT code and BoltzTraP2 26.3.1"}, "notes": ["A carrier's mass is the harmonic mean over directions.", "The distance to the next band is the least at one k-point, among the states within 0.1 eV of the edge.", "A density-of-states mass gives the effective density of states at 300 K, and can lie under the conductivity mass where a band isn't parabolic.", "Coordinates of k are in the reciprocal axes of the conventional cell.", "The remaining notes are on the crystal's structure and ground state.", "In a crystal of molecules, the gap in r²SCAN+rVV10 was typically 35 to 45% narrower than by G₀W₀ in our tests."], "caution": "Some of these results are doubtful; see the notes after them.", "structure": {"cell": {"a": 7.018, "b": 7.114, "c": 11.685, "alpha": 91.21, "beta": 94.81, "gamma": 110.29}, "sites": [["C", "2i", 0.0472, 0.2158, 0.3985], ["C", "2i", 0.0795, 0.172, 0.8143], ["C", "2i", 0.1083, 0.6944, 0.6334], ["C", "2i", 0.1859, 0.237, 0.928], ["C", "2i", 0.2, 0.4249, 0.9738], ["C", "2i", 0.2253, 0.0104, 0.3829], ["C", "2i", 0.2723, 0.1187, 0.9936], ["C", "2i", 0.2954, 0.4945, 0.083], ["C", "2i", 0.3722, 0.1882, 0.1015], ["C", "2i", 0.3819, 0.3755, 0.1453], ["H", "2i", 0.0273, 0.278, 0.7672], ["H", "2i", 0.082, 0.6268, 0.7163], ["H", "2i", 0.1045, 0.5805, 0.569], ["H", "2i", 0.1351, 0.5178, 0.9229], ["H", "2i", 0.2606, 0.8098, 0.6434], ["H", "2i", 0.2603, 0.9722, 0.9586], ["H", "2i", 0.3056, 0.6396, 0.1193], ["H", "2i", 0.4066, 0.1409, 0.5365], ["H", "2i", 0.439, 0.0978, 0.1531], ["N", "2i", 0.0456, 0.993, 0.7735], ["N", "2i", 0.0671, 0.0631, 0.3313], ["N", "2i", 0.1781, 0.2589, 0.4896], ["N", "2i", 0.2852, 0.1327, 0.4781], ["S", "2i", 0.3253, 0.841, 0.339], ["Cl", "2i", 0.4907, 0.5362, 0.7201]], "relaxed_in": "r²SCAN+rVV10", "starting_structure": "a measured one from the Crystallography Open Database"}, "values": {"electron_mass_mₑ": 6.8, "electron_masses_by_direction_mₑ": {"at 15° from [110]": 2.9, "at 14° from [1−10]": 15, "at 3° from c": 31}, "electron_density_of_states_mass_mₑ": 7.6, "effective_density_of_conduction_states_at_300_K_per_cm3": 5.2e+20, "conduction_bottom_at": "near k = (−0.43, 0.43, 0.25)", "distance_to_the_next_conduction_band_eV": 0.13, "hole_mass_mₑ": 4.1, "hole_masses_by_direction_mₑ": {"at 21° from a": 2.5, "at 29° from the normal to the ac plane": 4.5, "at 2° from [11−1]": 10}, "hole_density_of_states_mass_mₑ": 3.6, "effective_density_of_valence_states_at_300_K_per_cm3": 1.7e+20, "valence_top_at": "zone-boundary point k = (0.5, 0, −0.5)", "distance_to_the_next_valence_band_eV": 0.09}, "ground_state": {"method": "r²SCAN+rVV10", "program": "dft", "energy_above_hull_meV_per_atom": 306, "magnetic_order": "none"}, "notes_on_the_results": {"notes": ["HSE06 puts the conduction bottom at zone-boundary point k = (−0.5, 0.5, 0.5), so the electrons' masses may differ from these."], "on_the_method": {"known_error": "We have no test on crystals of molecules or on bands as narrow as its electrons' and holes', whose masses depend strongly on the functional, and whose real carriers often hop as small polarons."}}, "run_times": {"this_property": ["r²SCAN+rVV10 single point with band energies, 6 runs (50 atoms, 18 k-points): from 8 s (bands at 1 k-point) to 49 s (bands at 320 k-points) on 16 vCPUs, summing to 3.1 min.", "BoltzTraP2, band interpolation and Boltzmann transport (50 atoms, 5 bands, 492 irreducible k-points): 4 s on 4 vCPUs (Intel Xeon).", "Together these used 49 vCPU-minutes."]}}